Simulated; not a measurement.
{"formula": "ZnIn2F4", "space_group": "I4/mmm", "property": "elastic stiffness", "method": {"name": "r²SCAN, from the stresses under small strains with the atoms relaxed, at 0 K", "program": "dft", "known_error": "In our tests of r²SCAN on semiconductors and insulators without moments, the bulk modulus was typically 6% from the measured one (167 crystals), and the shear modulus 4%, mostly too high (57)."}, "notes": ["The remaining notes are on the crystal's structure and ground state.", "The gap of a halide in r²SCAN is typically 25 to 35% too narrow, by our tests."], "caution": "Some of these results are doubtful; see the notes after them.", "values": {"bulk_modulus_GPa": null, "shear_modulus_GPa": null, "young_modulus_GPa": null, "poisson_ratio": null, "elastically_stable": null, "elastic_constants_GPa": null, "density_g_per_cm3": 5.25}, "structure": {"cell": {"a": 4.061, "c": 14.239}, "sites": [["Zn", "2a", 0, 0, 0], ["In", "4e", 0, 0, 0.3526], ["F", "4c", 0, 0.5, 0], ["F", "4e", 0, 0, 0.1398]], "relaxed_in": "r²SCAN", "starting_structure": "a calculated one from the Alexandria database"}, "ground_state": {"method": "r²SCAN", "program": "dft", "energy_above_hull_meV_per_atom": 107, "magnetic_order": "none"}, "notes_on_the_results": {"notes": ["A strain of about 1% moves atoms by up to 0.26 Å, and that cell ends about 7 meV per atom below the relaxed crystal. So the crystal is unstable, or only a small barrier keeps it from a lower structure, and there are no reliable elastic constants. Atoms of the site In move furthest, one of them roughly along a, under the strain ε₂ = +1%, ε₅ = −1.5% (x along a and y in the plane of a and b).", "A linear fit to the stresses all the same gives, in GPa, C₁₁ = 70.7, C₁₂ = 27.9, C₁₃ = 19.9, C₃₃ = 30.2, C₄₄ = −70.0, C₆₆ = 17.2 (atoms relaxed under strains of about 1%, x along a and y in the plane of a and b). By those the crystal would be mechanically unstable, but such a fit can't show that it is. These numbers may be far off, and don't count as results.", "That fit includes the lower structure's stress, so its numbers aren't this crystal's."]}, "run_times": {"this_property": ["r²SCAN relaxation in a fixed cell for the elastic constants, 4 runs (7 atoms, 147 k-points): from 20 s (4 steps) to 37 s (6 steps) on 4 vCPUs (Intel Xeon), summing to 1.8 min."]}}